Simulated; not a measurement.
{"formula": "Ra4Cu2Sc2O9", "space_group": "Fmmm", "property": "relaxed structure and formation energy", "method": {"name": "r²SCAN+U (U = 3 eV on Cu)", "program": "dft", "known_error": "On oxides, oxysalts and halides of mono- and divalent Cu in our tests, each left out of the fit of its elements' energies, it missed measured formation enthalpies by 0.02 eV per atom on average."}, "notes": ["A learned potential took the relaxation's first steps, and DFT finished it. No distortion of lower symmetry was looked for, except any that an order of spins or orbitals brings, so the crystal may be unstable against one.", "The values with spin–orbit coupling rest on a further run, with no atom moved and the spins started along c. All the others leave it out.", "The hull is built from a list of measured and predicted phases of these elements, in the same method. Most of those were relaxed by a learned potential and then loosely by DFT, which in a few left the potential's cell as it was.", "The energies of the metals with a U, and of O₂, F₂ and Cl₂, each have a shift that is fitted to measured formation enthalpies.", "A label such as O1 counts that element's sites, in the structure's order.", "The formation energy is relative to bcc Ra, Cu's fitted energy, hcp Sc (ferromagnetic in r²SCAN, unlike the real metal; the moments lower that metal by about 40 meV per Sc atom) and O₂'s fitted energy.", "Our list of phases has no other structure of this formula, so none was compared.", "Nearly all the compounds of Ra from which the hull is built are copies of like elements' compounds, so a missing competing phase is likelier than usual.", "Radium has no stable isotope, so this crystal is radioactive.", "Its gap is called direct or indirect in the zone of the magnetic cell, which is twice as large as the crystal's primitive cell and folds its bands.", "In our tests on ten oxides and oxychlorides of divalent Cu, the gap in r²SCAN with a U missed measured ones by 0.4 eV on average, and was from 1.0 too narrow to 0.4 too wide.", "r²SCAN+U can choose the wrong magnetic order, or give one to a crystal that really has none."], "caution": "Some of these results are doubtful; see the notes after them.", "values": {"formation_energy_eV_per_atom": -2.67, "energy_above_hull_meV_per_atom": 0, "band_gap_eV": 1.04, "gap_is_direct": false, "least_direct_gap_eV": 1.08, "density_g_per_cm3": 7.39, "volume_Å3_per_atom": 16.73, "magnetic_order": "antiferromagnetic", "kind_of_order_is_decided_in_this_method": true, "net_moment_μB_per_formula_unit": 0.0, "formation_energy_with_spin_orbit_eV_per_atom": -2.671, "band_gap_with_spin_orbit_eV": 1.0, "dimensions_of_bonding": 3, "is_polar": false, "nearest_neighbours_Å": {"Cu–O": 1.82, "Sc–O": 2.1, "Ra–O": 2.77}, "neighbours": {"Ra": "9 O at 2.77 to 3.09 Å", "Cu": "3 O (2 at 1.82 and 1 at 1.90 Å) [CuO₃, flat, with angles of 102 and 157°]", "Sc": "6 O (2 at 2.10, 2 at 2.12 and 2 at 2.21 Å) [ScO₆ octahedron]", "O1": "2 Cu at 1.90 Å (180° apart) and 4 Ra at 2.94 Å", "O2 and O3": "2 Sc at 2.10 to 2.12 Å (176 to 180° apart) and 4 Ra at 2.77 to 2.91 Å", "O4": "1 Cu at 1.82 Å, 1 Sc at 2.21 Å (Cu–O–Sc 165°) and 4 Ra (2 at 2.91 and 2 at 3.09 Å)"}, "shortest_distances_of_other_pairs_Å": {"Ra–Cu": 3.5, "Ra–Sc": 3.53, "Cu–Cu": 3.79, "Ra–Ra": 3.83}, "lowest_mixture_of_other_formulas": [{"formula": "Ra2CuScO4", "space_group": "P4/mmm", "share_of_atoms": 0.659, "formation_energy_eV_per_atom": -2.782, "structure_is_by_analogy": true}, {"formula": "Ra3Cu3Sc4O12", "space_group": "I4/mcm", "share_of_atoms": 0.194, "formation_energy_eV_per_atom": -2.819, "structure_is_by_analogy": true}, {"formula": "RaO2", "space_group": "I4/mmm", "share_of_atoms": 0.115, "formation_energy_eV_per_atom": -2.065, "structure_is_by_analogy": true}, {"formula": "Ra2Cu3O6", "space_group": "P2/m", "share_of_atoms": 0.032, "formation_energy_eV_per_atom": -1.545, "structure_is_by_analogy": true}], "energy_above_that_mixture_meV_per_atom": -3}, "structure": {"cell": {"a": 8.401, "b": 8.477, "c": 15.976}, "sites": [["Ra", "16n", 0.247, 0, 0.1302], ["Cu", "8h", 0, 0.2237, 0], ["Sc", "8c", 0, 0.25, 0.25], ["O", "4a", 0, 0, 0], ["O", "8f", 0.25, 0.25, 0.25], ["O", "8i", 0, 0, 0.2449], ["O", "16m", 0, 0.2327, 0.3882]], "relaxed_in": "r²SCAN+U (U = 3 eV on Cu)", "before_relaxation": {"source": "a guess, made by putting other elements into another crystal's structure, with its cell estimated from like compounds, by learned potentials and a fit to DFT's volumes", "space_group": "Fmmm", "cell": {"a": 8.322, "b": 8.422, "c": 16.043}, "sites": [["Ra", "16n", 0.245, 0, 0.1264], ["Cu", "8h", 0, 0.2388, 0], ["Sc", "8c", 0, 0.25, 0.25], ["O", "4a", 0, 0, 0], ["O", "8f", 0.25, 0.25, 0.25], ["O", "8i", 0, 0, 0.2403], ["O", "16m", 0, 0.2274, 0.3863]]}}, "notes_on_the_results": {"notes": ["Through its 9 O, Ra shares faces with 5 Ra and 4 Sc, edges with 2 Cu, and corners with 10 Ra and 2 Cu. Through its 3 O, Cu shares edges with 4 Ra, and corners with 4 Ra, 1 Cu (Cu–O–Cu 180°) and 2 Sc. Through its 6 O, Sc shares faces with 8 Ra, and corners with 2 Cu and 4 Sc (Sc–O–Sc 176 to 180°).", "The relaxed crystal is itself among the listed phases, one built by analogy with a form of Ba₄Cu₂Sc₂O₉.", "Occupations of the d shells' natural orbitals, out of 1 for each spin, with U = 3 eV on Cu: Cu, majority 1.00 × 2, 0.99, 0.98, 0.93 and minority 1.00 × 2, 0.99, 0.97, 0.53.", "The electrons with a U may settle in several states, and this is the lowest that a search found in this cell."]}, "run_times": {"relaxation_and_ground_state": ["The learned potential PET-MAD, first guess at the structure, which DFT may not use (17 atoms): 12 s on 4 vCPUs (AMD EPYC).", "r²SCAN+U single point, 11 runs (17 atoms): from 25 s (75 k-points, light settings) to 2.5 min (75 k-points, spin-polarised, light settings) on 4 vCPUs (Intel Xeon), summing to 12 min.", "r²SCAN+U single point, 14 runs: from 20 s (17 atoms, 256 k-points) to 4.3 min (34 atoms, 80 k-points, spin-polarised) on 16 vCPUs (Intel Xeon), summing to 16 min.", "r²SCAN+U relaxation, 4 runs: from 54 s (17 atoms, 75 k-points, 9 steps) to 15 min (34 atoms, 40 k-points, spin-polarised, 8 steps) on 16 vCPUs (Intel Xeon), summing to 19 min.", "r²SCAN+U search for the lowest filling of the orbitals, 2 runs (spin-polarised, light settings): 77 s (34 atoms, 6 k-points) and 4.9 min (17 atoms, 9 k-points) on 4 vCPUs (Intel Xeon).", "r²SCAN+U single point with band energies, 4 runs (34 atoms, spin-polarised): from 57 s (12 k-points, bands at 15 k-points) to 4.1 min (80 k-points, bands at 110 k-points) on 16 vCPUs (Intel Xeon), summing to 11 min.", "r²SCAN+U+SOC single point with band energies (34 atoms, 12 k-points, bands at 15 k-points): 6.7 min on 16 vCPUs (AMD EPYC).", "Together these used 15 vCPU-hours."]}}